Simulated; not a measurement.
{"formula": "Mn2Ni3As", "space_group": "R-3m", "property": "magnetic ground state among collinear orders", "method": {"name": "r²SCAN", "program": "dft", "known_error": "On metals of V to Ni other than oxides and halides in our tests, it told rightly whether a magnet has a net moment or is an antiferromagnet in 82 of 96, made strong magnets' net moments 14% too large on average, and gave moments to 13 of 22 that have no magnetic order. Its competing phases and elements may have used any of our builds. Put on one zero, their energies agreed within 0.13 meV per atom in nine of ten, but about one magnetic run in fifty ended in another state."}, "notes": ["The moments are spins alone, and a site's is that within a sphere whose radius is about 0.4 of its atom's shortest bond.", "Moments that are too large can reverse the polarisation's sign, as they do in iron.", "In our tests r²SCAN made most magnetic metals' net moments too large, a few by over half. A weak moment can be several times too large, and even a large one may not be real.", "r²SCAN's large moments on Mn made several metals' volumes over 5% too large in our tests."], "caution": "Some of these results are doubtful; see the notes after them.", "values": {"magnetic_order": "ferromagnetic", "kind_of_order_is_decided_in_this_method": false, "net_moment_μB_per_formula_unit": 9.2, "magnetisation_T": 1.41, "site_moments_μB": {"Mn": 3.98, "Ni": 0.5}, "spin_polarisation_at_fermi_level_percent": -25, "list_of_orders": [{"order": "parallel spins", "energy_meV_per_magnetic_atom": 0}, {"order": "spins opposed in all of the Mn–Mn pairs at 2.74 Å, all at 2.97 Å and all at 5.43 Å", "energy_meV_per_magnetic_atom": 1.7}, {"order": "spins opposed in all of the Mn–Mn pairs at 2.74 Å, 2/3 at 2.97 Å and 1/3 at 5.43 Å", "energy_meV_per_magnetic_atom": 51}, {"order": "spins opposed in none of the Mn–Mn pairs at 2.74 Å, 2/3 at 2.97 Å and 2/3 at 5.43 Å", "energy_meV_per_magnetic_atom": 66}]}, "structure": {"cell": {"a": 4.872, "c": 11.074}, "sites": [["Mn", "6c", 0, 0, 0.3762], ["Ni", "9d", 0.5, 0, 0.5], ["As", "3a", 0, 0, 0]], "relaxed_in": "r²SCAN", "starting_structure": "a calculated one from the Alexandria database"}, "ground_state": {"method": "r²SCAN", "program": "dft", "energy_above_hull_meV_per_atom": 15}, "notes_on_the_results": {"notes": ["By their coarse meshes of k-points, the list's energies can be several meV off.", "The polarisation is averaged over about 0.1 eV, and is negative since it favours the minority spin.", "The magnetic order is undecided, since the lowest states are too close to rank with confidence. One of them has opposed spins and no net moment, and the values are for another.", "This is the lowest state found from ten collinear starts. The list's distances and energies, per Mn, are from rougher runs with fewer k-points, on the structure relaxed from parallel spins. With the two compared states relaxed and with the full k-points, the best other state lies 2.3 meV per Mn higher. The list leaves out further states, from +74 up."]}}